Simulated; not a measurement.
{"formula": "Zr4InC2Sb", "space_group": "P-6m2", "property": "Mössbauer parameters", "of": {"nucleus": "121Sb"}, "method": {"name": "r²SCAN", "program": "dft", "known_error": "In our tests its isomer shifts missed 16 measured ones by 0.5 mm/s on average, and its quadrupole couplings missed 83 measured ones of various elements, three of them Sb's, by 10% in the median."}, "notes": ["The parameters are for atoms at rest. Velocities are for the γ ray of 37.13 keV. The coupling is eQVzz, for the ground level's tabulated quadrupole moment Q of −543 mb (Stone, IAEA, INDC(NDS)-0833, 2021).", "The isomer shift is against InSb, from the density at the nucleus by a straight line that is fitted to the measured shifts of 16 sites. In our tests that line put InSb itself at +0.47 mm/s, and not at zero. How well it ranks similar crystals hasn't been tested.", "Spin–orbit coupling is left out, which can move the gradients at and beside In and Sb. In our tests it moved some heavy elements' by next to nothing, and Bi's in Bi₂Se₃ by over half."], "structure": {"cell": {"a": 3.4, "c": 14.556}, "sites": [["Zr", "2g", 0, 0, 0.341], ["Zr", "2h", "1/3", "2/3", 0.1719], ["In", "1a", 0, 0, 0], ["C", "2i", "2/3", "1/3", 0.2558], ["Sb", "1d", "1/3", "2/3", 0.5]], "relaxed_in": "r²SCAN", "starting_structure": "a calculated one from the Open Quantum Materials Database"}, "values": {"sites": {"Sb": {"isomer_shift_mm_per_s": 0.05, "quadrupole_coupling_mm_per_s": 10.24, "Vzz_1e21_V_per_m2": -23.4, "asymmetry": 0, "Vzz_axis": "along c"}}}, "ground_state": {"method": "r²SCAN", "program": "dft", "energy_above_hull_meV_per_atom": 28, "magnetic_order": "none"}, "notes_on_the_results": {"notes": ["By Löwdin's projections, Sb's valence shell holds 1.60 s and 3.59 p electrons, of which the p orbital along the axis of Vzz holds 1.35 electrons, and the two across it 1.12 each on average. These counts move charge from anions to cations, so they compare only between sites with like neighbours, and to about 0.03 electron. In our tests such counts followed large changes of a gradient, but not always those of about 10%. In a few test crystals an s electron was worth about −19 mm/s of shift, and a p electron +1."]}, "run_times": {"this_property": ["r²SCAN single point with electric field gradients (8 atoms, 3,456 k-points): 13 s on 16 vCPUs (AMD EPYC).", "r²SCAN single point with electric field gradients (8 atoms, 1,805 k-points): 24 s on 4 vCPUs (AMD EPYC).", "r²SCAN single point (8 atoms, 900 k-points): 25 s on 4 vCPUs (AMD EPYC).", "Together these used 6.7 vCPU-minutes."]}}